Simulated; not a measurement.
{"formula": "Cs3Mg2CdCl9", "space_group": "P-3m1", "property": "relaxed structure and formation energy", "method": {"name": "r²SCAN+rVV10", "program": "dft"}, "notes": ["A learned potential took the relaxation's first steps, and DFT finished it. No distortion of lower symmetry was looked for, except any that an order of spins or orbitals brings, so the crystal may be unstable against one.", "The hull is built from a list of measured and predicted phases of these elements, in the same method. Most of those were relaxed by a learned potential and then loosely by DFT, which in a few left the potential's cell as it was.", "A label such as Cs1 counts that element's sites, in the structure's order.", "The formation energy is relative to bcc Cs, hcp Mg, hcp Cd and Cl₂ molecules.", "Our list of phases has no other structure of this formula, so none was compared.", "The gap of a halide in r²SCAN+rVV10 is typically 25 to 35% too narrow, by our tests."], "values": {"formation_energy_eV_per_atom": -2.181, "energy_above_hull_meV_per_atom": 9, "cohesive_energy_eV_per_atom": 3.45, "band_gap_eV": 3.9, "gap_is_direct": false, "least_direct_gap_eV": 4.07, "density_g_per_cm3": 3.67, "volume_Å3_per_atom": 26.5, "magnetic_order": "none", "dimensions_of_bonding": 3, "is_polar": false, "nearest_neighbours_Å": {"Mg–Cl": 2.51, "Cd–Cl": 2.62, "Cs–Cl": 3.59}, "neighbours": {"Cs1": "12 Cl (6 at 3.59 and 6 at 3.60 Å) [CsCl₁₂ cuboctahedron]", "Cs2": "12 Cl (9 at 3.61 and 3 at 3.62 Å) [CsCl₁₂ cuboctahedron]", "Mg": "6 Cl (3 at 2.51 and 3 at 2.52 Å) [MgCl₆ octahedron]", "Cd": "6 Cl at 2.62 Å [CdCl₆ octahedron]", "Cl1": "2 Mg at 2.52 Å (180° apart) and 4 Cs (2 at 3.60 and 2 at 3.62 Å)", "Cl2": "1 Mg at 2.51 Å, 1 Cd at 2.62 Å and 4 Cs (1 at 3.59 and 3 at 3.61 Å)"}, "lowest_mixture_of_other_formulas": [{"formula": "CsMgCl3", "space_group": "P6_3/mmc", "share_of_atoms": 0.667, "formation_energy_eV_per_atom": -2.352, "structure_is_from": "the Materials Project"}, {"formula": "CsCdCl3", "space_group": "P6_3/mmc", "share_of_atoms": 0.333, "formation_energy_eV_per_atom": -1.864, "structure_is_from": "the Materials Project"}], "energy_above_that_mixture_meV_per_atom": 9}, "structure": {"cell": {"a": 7.208, "c": 8.835}, "sites": [["Cs", "1a", 0, 0, 0], ["Cs", "2d", "1/3", "2/3", 0.335], ["Mg", "2d", "1/3", "2/3", 0.8395], ["Cd", "1b", 0, 0, 0.5], ["Cl", "3e", 0.5, 0, 0], ["Cl", "6i", 0.1706, 0.8294, 0.6725]], "relaxed_in": "r²SCAN+rVV10", "before_relaxation": {"source": "a calculated one from the Alexandria database", "space_group": "P-3m1", "cell": {"a": 7.345, "c": 9.004}, "sites": [["Cs", "1a", 0, 0, 0], ["Cs", "2d", "1/3", "2/3", 0.335], ["Mg", "2d", "1/3", "2/3", 0.8397], ["Cd", "1b", 0, 0, 0.5], ["Cl", "3e", 0.5, 0, 0], ["Cl", "6i", 0.1708, 0.8292, 0.6731]]}}, "notes_on_the_results": {"notes": ["Through its 6 Cl, Mg shares corners with 3 Mg (Mg–Cl–Mg 180°) and 3 Cd. Through its 6 Cl, Cd shares corners with 6 Mg. That count leaves out Cs.", "No moments survive from a start with parallel spins.", "The band gap is indirect, from A to Γ. The least direct gap lies at Γ."], "on_the_method": {"known_error": "On compounds with a large volume per atom in our tests, it missed measured formation enthalpies by 0.06 eV per atom and volumes by 1.7% on average. Its competing phases and elements may have used any of our builds. Put on one zero, their energies agreed within 0.13 meV per atom in nine of ten, but about one magnetic run in fifty ended in another state."}}, "run_times": {"relaxation_and_ground_state": ["The learned potential PET-MAD, first guess at the structure, which DFT may not use (15 atoms): 11 s on 4 vCPUs (Intel Xeon).", "r²SCAN+rVV10 single point, 2 runs (15 atoms): 13 s (36 k-points, spin-polarised) and 25 s (5×5×5 k-mesh) on 4 vCPUs (Intel Xeon).", "r²SCAN+rVV10 relaxation (15 atoms, 36 k-points, 5 steps): 8 s on 16 vCPUs (Intel Xeon).", "r²SCAN+rVV10 single point with band energies (15 atoms, 36 k-points, bands at 25 k-points): 7 s on 16 vCPUs (Intel Xeon).", "r²SCAN+rVV10 single point with band energies (15 atoms, 36 k-points, bands at 6 k-points): 12 s on 4 vCPUs (Intel Xeon).", "Together these used 8.1 vCPU-minutes."]}}